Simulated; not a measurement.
{"formula": "W2O5", "space_group": "Cmmm", "property": "Bader charges", "method": {"name": "r²SCAN+U (U = 3 eV on W), with Bader's analysis of the density", "program": "our DFT code", "known_error": "In our tests on over 100 crystals, our DFT code's and VASP's mean charges of an element differed by 0.01 e in the median, and by about 0.3 e at most, in perchlorates, where our DFT code's match a calculation with all the electrons."}, "notes": ["Sites are numbered by element in the order of the structure's list, and are given only where an element's atoms differ by 0.05 e or more.", "A Bader charge is not an oxidation state: in a salt it's usually smaller, and in an alloy it also counts how the atoms share the space.", "Our own script averages the atoms' charges, and gives any maximum of the density on a bond between two like atoms of a non-metal or metalloid to those atoms.", "Electrons between the atoms, as in an electride, count as an atom's unless the density has a maximum there.", "The values leave out spin–orbit coupling.", "The remaining notes are on the crystal's structure and ground state.", "The magnetic orders were compared without spin–orbit coupling, which is strong on W, and can change which is lowest.", "r²SCAN+U can choose the wrong magnetic order, or give one to a crystal that really has none.", "A U can give moments to a compound with one d electron that really has none, as it does the metal SrVO₃, and VO₂, whose ions really pair."], "caution": "The crystal's structure or ground state is in some doubt; see the notes after the results.", "values": {"mean_charges_e": {"W": 2.9, "O": -1.16}, "charges_of_unlike_sites_e": {"O1": -1.09, "O2": -1.23, "O3": -1.13}, "mean_basin_volumes_Å3": {"W": 10.1, "O": 14.1}}, "structure": {"cell": {"a": 3.909, "b": 12.609, "c": 3.798}, "sites": [["W", "4i", 0, 0.1484, 0], ["O", "2a", 0, 0, 0], ["O", "4i", 0, 0.3167, 0], ["O", "4j", 0, 0.1511, 0.5]], "relaxed_in": "r²SCAN+U (U = 3 eV on W)", "starting_structure": "a calculated one from the Materials Project"}, "ground_state": {"method": "r²SCAN+U", "program": "our DFT code", "energy_above_hull_meV_per_atom": 59, "magnetic_order": "ferromagnetic", "kind_of_order_is_decided_in_this_method": false}, "notes_on_the_results": {"notes": ["The basins leave out 3% of the cell, where the density is under 0.001 electrons per bohr³.", "The remaining notes are on the crystal's structure and ground state.", "The crystal's relaxation began in space group Pmmn with 14 atoms in the primitive cell, and ended within 0.03 Å of the higher symmetry of space group Cmmm.", "One compound that might be among its lowest competing phases, W₈O₂₁ (from the Materials Project, space group Pbam, with 116 atoms in its primitive cell), went uncalculated, so the energy above the hull may be too low.", "The magnetic order is undecided, since the lowest states are too close to rank with confidence.", "A U works against bonds between atoms of Mo or W, and favours moments in their place. In this crystal, atoms of Mo or W have moments, and their polyhedra share edges or faces. Not all such neighbours really bond. But if these do, their moments, their couplings and the gap may be false, and a form with shorter bonds may be more stable. An oxide may also seem much more stable than it is: of 36 with such moments, the U lowered the energy above the hull in 28, and by over 100 meV per atom in 11.", "The crystal comes out as a metal with its U, which suits insulators: a U favours moments, and an order of charges or orbitals that would open a gap can be missed."]}, "run_times": {"this_property": ["Our DFT code, r²SCAN+U single point with Bader charges (14 atoms, 480 k-points, spin-polarised): 24 s on 16 vCPUs (AMD EPYC)."]}}